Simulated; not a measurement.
{"formula": "Cu2Al2TeS3", "space_group": "C2", "property": "point defect", "of": {"defect": "N on Te's site"}, "method": {"name": "r²SCAN supercell at one k-point, searched from several starting structures in PBEsol, corrected for its size, and set against HSE06's band edges", "program": "VASP 6.6.1, with our DFT code for the band edges and the permittivity, and pydefect 0.10.1 for the correction", "known_error": "Twenty-four acceptors' levels were 0.26 eV from measured ones on average, and mostly too deep, and localised holes were up to 0.8 eV too deep; formation energies were 0.5 eV off for Schottky and Frenkel pairs, nearly all in halides, and a like calculation of neutral oxygen vacancies was 0.8 eV off."}, "notes": ["Charges from +1 to −1 were calculated, in a supercell of 48 atoms whose images lie 10.2 Å apart. There, at one mean-value k-point, away from Γ, VASP relaxed eight defect structures with PBEsol, and then, with r²SCAN, the best at each charge that the defect held. A relaxation stops, often at its first step in the second functional, once it is predicted to gain under 4 meV more in the first or 8 meV in the second, and that gain is counted. One that runs out of steps may have up to 50 meV left. The size correction (after Kumagai and Oba) uses a static permittivity of 8.5 to 9.1 by axis.", "N₂ is taken as no richer than at 1000 K and 1 bar, and all else is at 0 K.", "Only the nearest neighbours are listed, so longer bonds may be left out.", "The remaining notes are on the crystal's structure and ground state.", "r²SCAN puts Cu's and Ag's filled d levels too high, so such a compound's gap is typically 0.6 to 1.1 eV too narrow, and can close."], "caution": "Some of these results are doubtful; see the notes after them.", "values": {"host_band_gap_eV": 2.38, "stable_charges": [0, -1], "further_charges_may_be_stable": true, "transition_levels": [{"charges": "0/-1", "above_valence_band_eV": 0.53, "below_conduction_band_eV": 1.85, "kind": "hole localised at the defect"}], "formation_energy_with_fermi_level_at_valence_band_top_eV": {"0": 2.65, "-1": 3.18}, "formation_energy_with_fermi_level_in_mid_gap_eV": 1.99, "growth_for_these_energies": {"favours_the_defect": "most", "chemical_potentials_from_elements_at_0_K_eV": {"N": -1.75, "Te": 0.0}, "in_equilibrium_with": ["the phases into which the crystal would decompose, in its place", "solid CuAlTe₂ from the Materials Project", "solid AlN from the Materials Project", "solid CuTe from our own calculations"]}, "unpaired_electrons": {"0": 1, "-1": 0}, "capture_of_a_carrier": {"charge_before": 0, "captures": "electron", "zero_phonon_line_eV": 1.85, "relaxation_energy_eV": 0.16, "mean_phonon_energy_meV": 53, "huang_rhys_factor": 2.9, "classical_barrier_to_nonradiative_capture_eV": 4.58, "emission_peak_if_radiative_eV": 1.69, "emission_width_at_300_K_eV": 0.24}}, "structure": {"cell": {"a": 12.073, "b": 5.477, "c": 5.485, "beta": 116.09}, "sites": [["Cu", "4c", 0.1373, 0, 0.8612], ["Al", "4c", 0.1321, 0.5441, 0.4006], ["Te", "2a", 0, 0.2658, 0], ["S", "2b", 0, 0.7727, 0.5], ["S", "4c", 0.25, 0.2785, 0.7402]], "relaxed_in": "r²SCAN", "starting_structure": "a calculated one from the Open Quantum Materials Database"}, "ground_state": {"method": "r²SCAN", "program": "our DFT code", "energy_above_hull_meV_per_atom": 46, "magnetic_order": "none"}, "notes_on_the_results": {"notes": ["Aligned by the mean electrostatic potential, HSE06's valence-band top lies 0.73 eV below r²SCAN's, and its conduction-band bottom 0.03 eV above r²SCAN's, whose gap is 1.63 eV with the supercell's settings. These values leave out spin–orbit coupling, which hardly changes the ground state's gap. Unless it is said below, a deep level stays put while those edges move, so its depth changes by that edge's shift.", "At the level (0/−1) the hole is localised on and around one Cu (one with 1 N and 3 S neighbours). Its energy is taken from the orbital that it empties, in the distorted cell with that orbital filled, since r²SCAN would spread it out, and moves with the valence-band top from r²SCAN to HSE06. It isn't known whether the defect can turn positive, since no starting structure put a second hole into the first one's distortion.", "At a charge of −1, it has 2 Al at 1.83 Å and 2 Cu at 2.02 Å, where Te had 2 Cu at 2.56 Å and 2 Al at 2.57 Å, and lies 0.4 Å off the site, and 2 Cu atoms have moved 0.8 Å towards the defect's site. At a charge of 0 the defect has the localised hole. 38% of its orbital is on one Cu, with 38% on another Cu and 8% on one N nearby. The first Cu's bond to N, of 2.02 Å, shortens by 0.03 Å, and its 3 bonds to S, of 2.51 to 2.56 Å, change by between −0.02 and +0.05 Å.", "These energies put the crystal 46 meV per atom above its competing phases of other formulas, so it is taken as level with them, which narrows the chemical potentials' range or fixes them.", "At a charge of 0 the defect can capture an electron from the conduction-band bottom, which frees 1.85 eV. The atoms then move, by 1.4 amu^½ Å in mass-weighted distance, and give 0.16 eV to phonons, so the emission peaks at 1.69 eV. Of that relaxation, 0.07 eV is the correction for the cell's size, mostly for the ions' polarisation beyond it. The motion and its forces are only those within the cell. By the forces that set off that motion, the phonons' mean energy is 53 meV, and so the Huang–Rhys factor is 2.9. That makes the band 0.22 eV wide at half its height in the cold, and 0.24 eV at 300 K. The two states' parabolas cross 4.6 eV up, which is the classical barrier to capture without light. Any error in HSE06's gap passes into these energies. Stiff modes rule the phonons' mean energy, so the Huang–Rhys factor is a lower bound. In our tests in GaN, this method's emission peaks were 0.15 to 0.9 eV too low."]}, "run_times": {"this_property": ["Our DFT code, r²SCAN single point (8 atoms, 60 k-points): 9 s on 4 vCPUs (AMD EPYC).", "Our DFT code, HSE06 single point with band energies (8 atoms, 60 k-points, bands at 4 k-points): 75 s on 16 vCPUs (AMD EPYC).", "Our DFT code, r²SCAN single point with band energies (8 atoms, 128 k-points, bands at 4 k-points): 7 s on 4 vCPUs (AMD EPYC).", "Our DFT code, r²SCAN DFPT Γ-point phonons, permittivity and Born charges with their ground state (8 atoms, 96 k-points, further k-points of its own for the field's response): 49 s on 16 vCPUs (AMD EPYC).", "pydefect, finite-size charge corrections, 12 runs: 2 to 3 s each on 4 vCPUs (AMD EPYC), summing to 30 s.", "Its runs, timed or not, include those on the perfect crystal, and any on an element, but not those behind its hull of competing phases."]}}